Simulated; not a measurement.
{"formula": "Ca6In2O", "space_group": "Fm-3m", "property": "relaxed structure and formation energy", "method": {"name": "r²SCAN", "program": "dft", "known_error": "On alloys and other crystals with few anions or none in our tests, it missed measured formation enthalpies by 0.05 eV per atom and volumes by 1.5% on average. Its competing phases and elements may have used any of our builds. Put on one zero, their energies agreed within 0.13 meV per atom in nine of ten, but about one magnetic run in fifty ended in another state."}, "notes": ["A learned potential took the relaxation's first steps, and DFT finished it. No distortion of lower symmetry was looked for, except any that an order of spins or orbitals brings, so the crystal may be unstable against one.", "The hull is built from a list of measured and predicted phases of these elements, in the same method. Most of those were relaxed by a learned potential and then loosely by DFT, which in a few left the potential's cell as it was.", "The states at the Fermi level are averaged over about 0.1 eV.", "The formation energy is relative to fcc Ca, tetragonal In and O₂ molecules.", "Our list of phases has no other structure of this formula, so none was compared.", "r²SCAN can give a metal moments that are too large, or that the real one lacks, and can choose the wrong order."], "caution": "Some of these results are doubtful; see the notes after them.", "values": {"formation_energy_eV_per_atom": -1.007, "energy_above_hull_meV_per_atom": 46, "cohesive_energy_eV_per_atom": 3.24, "band_gap_eV": 0.0, "states_at_fermi_level_per_eV_per_atom": 0.5, "unenhanced_sommerfeld_coefficient_mJ_per_K2_per_mol_of_atoms": 1.17, "density_g_per_cm3": 3.28, "volume_Å3_per_atom": 27.33, "magnetic_order": "ferromagnetic", "kind_of_order_is_decided_in_this_method": false, "net_moment_μB_per_formula_unit": 1.76, "dimensions_of_bonding": 3, "is_polar": false, "nearest_neighbours_Å": {"Ca–O": 2.39, "Ca–In": 3.52}, "neighbours": {"Ca": "1 O at 2.39 Å, 4 Ca at 3.38 Å and 4 In at 3.52 Å", "In": "12 Ca at 3.52 Å [cuboctahedron]", "O": "6 Ca at 2.39 Å [OCa₆ octahedron]"}, "lowest_mixture_of_other_formulas": [{"formula": "Ca8In3", "space_group": "P-1", "share_of_atoms": 0.679, "formation_energy_eV_per_atom": -0.423, "structure_is_from": "the Materials Project"}, {"formula": "CaO", "space_group": "Fm-3m", "share_of_atoms": 0.173, "formation_energy_eV_per_atom": -3.219, "structure_is_from": "the Materials Project"}, {"formula": "Ca7In3O2", "space_group": "Cmmm", "share_of_atoms": 0.148, "formation_energy_eV_per_atom": -1.414, "structure_is_by_analogy": true}], "energy_above_that_mixture_meV_per_atom": 46}, "structure": {"cell": {"a": 9.946}, "sites": [["Ca", "24e", 0.2406, 0, 0], ["In", "8c", 0.25, 0.25, 0.25], ["O", "4a", 0, 0, 0]], "relaxed_in": "r²SCAN", "before_relaxation": {"source": "a calculated one from the Alexandria database", "space_group": "Fm-3m", "cell": {"a": 10.01}, "sites": [["Ca", "24e", 0.2423, 0, 0], ["In", "8c", 0.25, 0.25, 0.25], ["O", "4a", 0, 0, 0]]}}, "notes_on_the_results": {"notes": ["A rougher run with slight opposed spins ended close enough in energy to parallel spins that those may not be the lowest, so the kind of order isn't decided.", "The relaxed crystal is itself among the listed phases, one from Alexandria."]}, "run_times": {"relaxation_and_ground_state": ["The learned potential PET-MAD, first guess at the structure, which DFT may not use (9 atoms): 11 s on 4 vCPUs (AMD EPYC).", "r²SCAN single point, 13 runs: from 6 s (9 atoms, 5×5×5 k-mesh, light settings) to 31 s (9 atoms, 5×5×5 k-mesh, spin-polarised, light settings) on 4 vCPUs, summing to 3.5 min.", "r²SCAN single point, 2 runs (spin-polarised, light settings): 8 s (18 atoms, 64 k-points) and 16 s (36 atoms, 32 k-points) on 16 vCPUs (AMD EPYC).", "r²SCAN relaxation (9 atoms, 6×6×6 k-mesh, spin-polarised, 4 steps): 9 s on 16 vCPUs (AMD EPYC).", "r²SCAN relaxation (9 atoms, 6×6×6 k-mesh, 4 steps): 14 s on 4 vCPUs (AMD EPYC).", "r²SCAN single point with band energies (9 atoms, 7×7×7 k-mesh, bands at 45 k-points, spin-polarised): 14 s on 16 vCPUs (AMD EPYC).", "r²SCAN single point with band energies, 2 runs (9 atoms, 7×7×7 k-mesh, spin-polarised): 21 s (bands at 11 k-points) and 22 s (bands at 19 k-points) on 4 vCPUs (AMD EPYC).", "Together these used 31 vCPU-minutes."]}}